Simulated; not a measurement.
{"formula": "Sr2Cu4Zn3Ga", "space_group": "P-4m2", "property": "Bader charges", "method": {"name": "r²SCAN, with Bader's analysis of the density", "program": "our DFT code", "known_error": "In our tests on over 100 crystals, our DFT code's and VASP's mean charges of an element differed by 0.01 e in the median, and by about 0.3 e at most, in perchlorates, where our DFT code's match a calculation with all the electrons."}, "notes": ["Sites are numbered by element in the order of the structure's list, and are given only where an element's atoms differ by 0.05 e or more.", "A Bader charge is not an oxidation state: in a salt it's usually smaller, and in an alloy it also counts how the atoms share the space.", "Our own script averages the atoms' charges, and gives any maximum of the density on a bond between two like atoms of a non-metal or metalloid to those atoms.", "Electrons between the atoms, as in an electride, count as an atom's unless the density has a maximum there."], "values": {"mean_charges_e": {"Sr": 1.38, "Cu": -0.5, "Zn": -0.18, "Ga": -0.2}, "charges_of_unlike_sites_e": {"Cu1": -0.42, "Cu2": -0.42, "Cu3": -0.59, "Zn1": -0.08, "Zn2": -0.23}, "mean_basin_volumes_Å3": {"Sr": 18.6, "Cu": 18.7, "Zn": 18.3, "Ga": 19.9}}, "structure": {"cell": {"a": 4.378, "c": 9.755}, "sites": [["Sr", "2g", 0, 0.5, 0.2441], ["Cu", "1a", 0, 0, 0], ["Cu", "1b", 0.5, 0.5, 0], ["Cu", "2g", 0, 0.5, 0.6233], ["Zn", "1c", 0.5, 0.5, 0.5], ["Zn", "2g", 0, 0.5, 0.8823], ["Ga", "1d", 0, 0, 0.5]], "relaxed_in": "r²SCAN", "starting_structure": "a calculated one from the Alexandria database"}, "ground_state": {"method": "r²SCAN", "program": "our DFT code", "energy_above_hull_meV_per_atom": 65, "magnetic_order": "none"}, "run_times": {"this_property": ["Our DFT code, r²SCAN single point with Bader charges (10 atoms, 486 k-points): 50 s on 4 vCPUs (AMD EPYC)."]}}